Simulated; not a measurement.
{"formula": "FeCo6", "space_group": "R-3m", "property": "optical response and colour of a metal", "method": {"name": "r²SCAN", "program": "dft", "known_error": "In our tests on 21 metals, its reflectance near 633 nm missed the measured one by 4 percentage points in the median, but by 19 to 28 in copper, TiN and AuAl₂, and in an earlier test by 38 in VN."}, "notes": ["The spectrum is that of independent particles, without local fields or spin–orbit coupling. The free electrons' damping isn't calculated, but taken as 0.1 eV. The transitions between bands are smeared by 0.1 eV, and their lifetimes, which would smooth peaks and dips, are left out.", "A reflectance is a flat surface's at normal incidence, and the colour is that of its mirror reflection in daylight. They and ε are means over polarisations. The film is free-standing and has that mean ε, and the sunlight is AM1.5G. The sphere is far smaller than the wavelength, and a value for a range is a mean over photon energy. The dip is the lowest clear local minimum from 390 to 750 nm, and its place is only rough.", "These are the figures of the magnetic order that is given, and can change much with that order. The plasma energy and colour can be far off if the moments are false.", "The lowest plasmon is taken as the first energy at which ε₁ rises through zero with an ε₂ under 2, or under 5 if that zero is sharp. The strongest peak of energy loss can lie far higher. Over 8 eV ε₁ often grazes zero, so the plasmon can be many eV wide, and another zero could have counted. Its energy hasn't been tested against measurement.", "The remaining notes are on the crystal's structure and ground state.", "r²SCAN puts the magnetic metals Cr, Fe and Co too low in energy beside many of their compounds, so one that has been made can seem unstable, most of all where that element is among its competing phases.", "r²SCAN can give a metal moments that are too large, or that the real one lacks, and can choose the wrong order."], "values": {"unscreened_plasma_energy_of_free_electrons_eV": 7.65, "least_unscreened_plasma_energy_over_polarisations_eV": 7.52, "polarisation_of_plasmon_and_onset": "none, as they are those of the mean ε", "lowest_plasmon_eV": 15.39, "interband_onset_eV": null, "reflectance_percent": {"450 nm": 54, "550 nm": 49, "633 nm": 48, "650 nm": 50}, "permittivity_at_633_nm": {"ε1": -1.6, "ε2": 12}, "dip_in_reflectance": {"wavelength_nm": 610, "reflectance_percent": 47}, "interband_ε2": {"0.5 eV": 35, "0.75 eV": 23, "1 eV": 15, "1.25 eV": 8.4, "1.5 eV": 7.4, "2 eV": 12, "3 eV": 18, "5 eV": 4.4}, "plasmonic_quality_−ε1/ε2_at_633_nm": 0.13, "colour_CIELAB": {"L*": 76, "a*": 0, "b*": -5, "C*": 5}, "sunlight_absorbed_by_an_opaque_piece_percent": 30, "daylight_through_a_10_nm_film_percent": 28, "width_of_hyperbolic_range_eV": 0.0, "absorption_of_a_small_sphere_in_water_um2_per_um3": {"400 to 700 nm": 16, "700 to 1350 nm": 4.6}, "mean_interband_ε2_from_800_to_2500_nm": 16}, "structure": {"cell": {"a": 3.974, "c": 17.028}, "sites": [["Fe", "3a", 0, 0, 0], ["Co", "6c", 0, 0, 0.1428], ["Co", "6c", 0, 0, 0.286], ["Co", "6c", 0, 0, 0.4296]], "relaxed_in": "r²SCAN", "starting_structure": "a calculated one from the Alexandria database"}, "ground_state": {"method": "r²SCAN", "program": "dft", "energy_above_hull_meV_per_atom": 10, "magnetic_order": "ferromagnetic"}, "notes_on_the_results": {"notes": ["The free electrons' plasma energy is 7.65 eV (7.7 across c and 7.5 along c). The mean ε₁ first rises through zero at 2.07 eV, but with an ε₂ of 14 that is too damped to count as a plasmon. The lowest zero that is sharp, or has little loss, is the plasmon at 15.39 eV.", "Up to 8 eV, the mean ε₂ of the transitions between bands has local peaks of 18 at 2.7 eV and 8.1 at 7.2 eV. It is already over 1 at 0.3 eV, the lowest energy that is looked at, so no onset is given. A clear window, in which it stays under 1 just above the plasmon, is looked for only where the plasmon lies under 5 eV.", "Between 0.5 and 5 eV, a small sphere of it in water absorbs with its most prominent peak at 1.84 eV, where its cross-section for each volume is 19 μm² per μm³ and ε is −4.3 + 10i for the polarisation that absorbs most. By 5 eV that cross-section has risen further, to 114. The sphere's plasmon needs ε₁ near −3.5 and a small ε₂."]}, "run_times": {"this_property": ["r²SCAN single point with independent-particle optics (7 atoms, 1,323 k-points, 130 bands, k·p interpolation between the k-points, spin-polarised): 5.6 min on 4 vCPUs (AMD EPYC)."]}}